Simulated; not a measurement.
{"formula": "Ag4GaAl3", "space_group": "C2/m", "property": "optical response and colour of a metal", "method": {"name": "r²SCAN", "program": "dft", "known_error": "In our tests on 21 metals, its reflectance near 633 nm missed the measured one by 4 percentage points in the median, but by 19 to 28 in copper, TiN and AuAl₂, and in an earlier test by 38 in VN."}, "notes": ["The spectrum is that of independent particles, without local fields or spin–orbit coupling. The free electrons' damping isn't calculated, but taken as 0.1 eV. The transitions between bands are smeared by 0.1 eV, and their lifetimes, which would smooth peaks and dips, are left out.", "A reflectance is a flat surface's at normal incidence, and the colour is that of its mirror reflection in daylight. They and ε are means over polarisations. The film is free-standing and has that mean ε, and the sunlight is AM1.5G. The sphere is far smaller than the wavelength, and a value for a range is a mean over photon energy.", "r²SCAN puts the filled d bands of Ag too high, so any transitions from them begin too low, in a true metal by some tenths of an eV.", "The lowest plasmon is taken as the first energy at which ε₁ rises through zero with an ε₂ under 2, or under 5 if that zero is sharp. The strongest peak of energy loss can lie far higher. Over 8 eV ε₁ often grazes zero, so the plasmon can be many eV wide, and another zero could have counted. Its energy hasn't been tested against measurement."], "structure": {"cell": {"a": 9.062, "b": 2.953, "c": 10.074, "beta": 100.52}, "sites": [["Ag", "4i", 0.2444, 0, 0.8725], ["Ag", "4i", 0.2513, 0, 0.3752], ["Ga", "2a", 0, 0, 0], ["Al", "2c", 0, 0, 0.5], ["Al", "4i", 0.4965, 0, 0.748]], "relaxed_in": "r²SCAN", "starting_structure": "a calculated one from the Alexandria database"}, "values": {"unscreened_plasma_energy_of_free_electrons_eV": 7.57, "least_unscreened_plasma_energy_over_polarisations_eV": 6.47, "polarisation_of_plasmon_and_onset": "in the direction in which the crystal conducts best", "lowest_plasmon_eV": 12.41, "interband_onset_eV": null, "reflectance_percent": {"450 nm": 75, "550 nm": 75, "633 nm": 77, "650 nm": 77}, "permittivity_at_633_nm": {"ε1": -17, "ε2": 18}, "interband_ε2": {"0.5 eV": 136, "0.75 eV": 58, "1 eV": 34, "1.25 eV": 22, "1.5 eV": 17, "2 eV": 17, "3 eV": 9.9, "5 eV": 3.7}, "plasmonic_quality_−ε1/ε2_at_633_nm": 0.94, "colour_CIELAB": {"L*": 89, "a*": 1, "b*": 1, "C*": 1}, "sunlight_absorbed_by_an_opaque_piece_percent": 20, "daylight_through_a_10_nm_film_percent": 21, "width_of_hyperbolic_range_eV": 0.0, "absorption_of_a_small_sphere_in_water_um2_per_um3": {"400 to 700 nm": 10, "700 to 1350 nm": 2.8}, "mean_interband_ε2_from_800_to_2500_nm": 44}, "ground_state": {"method": "r²SCAN", "program": "dft", "energy_above_hull_meV_per_atom": 46, "magnetic_order": "none"}, "notes_on_the_results": {"notes": ["The free electrons' plasma energy is 7.57 eV (8.2 at 5° from c, 7.9 along b and 6.5 nearly perpendicular to the bc plane). The plasmon is given for light polarised in the direction in which the crystal conducts best. With the transitions between bands, the lowest plasmon lies at 12.41 eV, where that polarisation's ε₁ rises through zero and ε₂, with the free electrons' part, is 1.3.", "For light polarised in the direction in which the crystal conducts best, the ε₂ of the transitions between bands is already over 1 at 0.3 eV, the lowest energy that is looked at, so no onset is given. A clear window, in which it stays under 1 just above the plasmon, is looked for only where the plasmon lies under 5 eV.", "At 633 nm, by axis, ε is −26 + 13i along c, −26 + 12i along b and −0.19 + 30i perpendicular to the bc plane. Depending on the polarisation, the reflectance runs from 60 to 85%, a contrast of 25 points.", "The absorption of a small sphere of it in water has no strong, clear peak between 0.5 and 5 eV, but rises to 144 μm² per μm³ by 5 eV. The sphere's plasmon needs ε₁ near −3.5 and a small ε₂.", "From 1.56 eV to 1.95 eV, ε₁ is negative for one polarisation and positive for another. But to count as hyperbolic it has to be larger in size than ε₂ in both, and no such range is 0.05 eV wide. Within that stretch it comes nearest at 1.68 eV, where ε is −36 + 15i along b and 5.6 + 21i perpendicular to the bc plane."]}, "run_times": {"this_property": ["r²SCAN single point with independent-particle optics (8 atoms, 480 k-points, 240-point k-mesh for the optics, 91 bands, k·p interpolation between the k-points): 2.9 min on 4 vCPUs (AMD EPYC)."]}}